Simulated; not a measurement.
{"formula": "NaCdSb", "space_group": "Pnma", "property": "large polarons", "method": {"name": "r²SCAN+rVV10, by Fröhlich's model and Feynman's solution of it, from the band masses, the Born charges and the vibrations at Γ, with the response to a field in r²SCAN", "program": "dft", "known_error": "In our tests on six simple semiconductors and halides, the electrons' coupling lay within 20% of the value that follows from measurements in five (listed by Devreese, arXiv:cond-mat/0004497) and was half of it in CuCl (whose measured phonon we took from memory), and holes, edges of d or f bands and compounds of Pb, Bi or Po weren't tested."}, "notes": ["Spin–orbit coupling is left out. Where an edge is made of the levels of Sb, other than s levels, it can change that carrier's mass severalfold, and the other values change with the mass.", "Masses are in electron masses, at the polar phonons' energy from each band edge, and α is the Fröhlich coupling. The model leaves out short-range forces, which can trap a carrier whatever its α.", "The remaining notes are on the crystal's structure and ground state.", "A real form can lie above another if it is made at high pressure or temperature. DFT can also misrank two forms, as r²SCAN puts rutile above anatase, and hcp Co above bcc.", "The ground state's two gaps alone don't show whether spin–orbit coupling has inverted the bands.", "With spin–orbit coupling a gap in r²SCAN+rVV10 is usually too narrow, unless the bands are inverted, so it needn't be nearer the real one than the gap without."], "caution": "Some of these results are doubtful; see the notes after them.", "values": {"electron_frohlich_coupling": 0.357, "electron_polaron_binding_meV": 6.7, "electron_polaron_mass_m_e": null, "hole_frohlich_coupling": 0.464, "hole_polaron_binding_meV": 8.9, "hole_polaron_mass_m_e": 0.38, "mean_longitudinal_polar_phonon_meV": 19}, "structure": {"cell": {"a": 7.922, "b": 4.71, "c": 8.49}, "sites": [["Na", "4c", 0.0148, 0.25, 0.1806], ["Cd", "4c", 0.1495, 0.25, 0.5761], ["Sb", "4c", 0.2747, 0.25, 0.8943]], "relaxed_in": "r²SCAN+rVV10", "starting_structure": "a calculated one from the Materials Project"}, "ground_state": {"method": "r²SCAN+rVV10", "program": "dft", "energy_above_hull_meV_per_atom": 10, "magnetic_order": "none"}, "notes_on_the_results": {"notes": ["ε∞ is 13.73 and ε₀ is 22.6, and 1/ε∞ − 1/ε₀, as a mean over directions, is 0.0288. The longitudinal polar modes that screen most lie between 16 and 21 meV.", "Electrons, at Γ: the conductivity mass is 0.14, and α uses ⟨√m⟩² = 0.19. Summed over the polar modes, α is 0.36, and with a mean phonon of 19 meV the length √(ħ/2mω) is 33.1 Å. The polaron is bound by 6.7 meV, and its mass is 0.16. With the band's anisotropy, the coupling adds to the polaron's mass, to first order, as α = 0.45 would in a round band. By direction and band, the masses run from about 0.092 to 1.6 or more, so one mass stands for them only roughly. The conductivity mass and the polaron's mass are unsure, since they depend on how the band is interpolated and averaged between the calculated directions. So the polaron's mass counts as no value.", "Holes, at Γ: the conductivity mass is 0.33, and α uses ⟨√m⟩² = 0.41. Summed over the polar modes, α is 0.46, and with a mean phonon of 19 meV the length √(ħ/2mω) is 22.1 Å. The polaron is bound by 8.9 meV, and its mass is 0.38. With the band's anisotropy, the coupling adds to the polaron's mass, to first order, as α = 0.78 would in a round band. By direction and band, the masses run from about 0.062 to 2.9 or more, so one mass stands for them only roughly.", "Each band within 0.12 eV of an edge is calculated out to 0.4 Å⁻¹ from it, and interpolated smoothly between the calculated directions. The conductivity mass is from the carriers' mean squared speed in those bands, by Boltzmann's weights. Their kT is set to two fifths of the phonons' energy, so that a parabolic band's current would be carried at that energy.", "For the coupling and the range of masses, a band is taken as a parabola in each direction, which understates α and the polaron's mass where it flattens further out. Where it doesn't reach the phonons' energy, the parabola is fitted where it comes nearest to that, and is rough. In the coupling, a split-off band counts by its Boltzmann factor at 300 K, or is left out if it's over 0.04 eV away and flat in some direction. A polaron's mass is the conductivity mass times the factor that Feynman's whole solution gives for the ellipsoid that best fits its band.", "With so narrow a calculated gap, ε∞ and a light band's mass can be far off, and the polarons' values with them.", "Spin–orbit coupling may invert the bands, and these values, which leave it out, could then be far off.", "The remaining notes are on the crystal's structure and ground state.", "The crystal lies 10 meV per atom above another structure of this formula, one from our own calculations in space group P6_3mc.", "In r²SCAN+rVV10, a gap as narrow as this crystal's is often half the real one, or less."]}, "run_times": {"this_property": ["r²SCAN+rVV10 finite-difference Γ-point phonons with their ground state (12 atoms, 128 k-points): 2.2 min on 16 vCPUs (Intel Xeon).", "r²SCAN DFPT permittivity and Born charges with their ground state (12 atoms, 128 k-points, 686-point k-mesh for the density and further k-points of its own for the field's response): 7.8 min on 16 vCPUs (Intel Xeon).", "r²SCAN+rVV10 single point with band energies (12 atoms, 72 k-points, bands at 56 k-points): 8 s on 16 vCPUs (Intel Xeon).", "r²SCAN+rVV10 single point with band energies, 3 runs (12 atoms, 72 k-points): from 21 s (bands at 11 k-points) to 23 s (bands at 10 k-points) on 4 vCPUs (Intel Xeon), summing to 66 s.", "Together these used 2.8 vCPU-hours."]}}